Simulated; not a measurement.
{"formula": "Cs3NiF7", "space_group": "P4/mbm", "property": "band gap", "method": {"name": "HSE06, without phonons or spin–orbit coupling, but for the values that name the coupling", "program": "dft", "known_error": "In our tests on eight compounds of Cr, Fe, Co or Ni without moments, HSE06's gap was always wider than the measured one, by 0.5 to 2.3 eV, about as much as it lay above plain r²SCAN's."}, "notes": ["If this gap lies between the filled and the empty d levels of Ni, HSE06 may overstate it, since in pyrite it sets such levels over 1 eV farther apart than GW does (Zhang and Jiang, 2021, Front. Chem. 9, 747972)."], "values": {"band_gap_eV": 2.77, "gap_type": "direct", "valence_top_at": "Z", "conduction_bottom_at": "Z", "least_direct_gap_eV": 2.77, "band_gap_with_spin_orbit_eV": 2.76}, "structure": {"cell": {"a": 8.281, "c": 6.197}, "sites": [["Cs", "2a", 0, 0, 0], ["Cs", "4h", 0.1915, 0.6915, 0.5], ["Ni", "2d", 0, 0.5, 0], ["F", "2b", 0, 0, 0.5], ["F", "4g", 0.1519, 0.6519, 0], ["F", "8k", 0.3927, 0.8927, 0.2039]], "relaxed_in": "r²SCAN+U (U = 2.4 eV on Ni)", "starting_structure": "a measured one from the Crystallography Open Database"}, "ground_state": {"method": "r²SCAN+U", "program": "dft", "energy_above_hull_meV_per_atom": 0, "band_gap_eV": 1.29, "magnetic_order": "none"}, "notes_on_the_results": {"notes": ["The valence bands are as high at Γ, to within 0.01 eV.", "The gap with spin–orbit coupling is HSE06's, less the 0.01 eV that the coupling takes from the gap in r²SCAN on this structure."]}, "run_times": {"this_property": ["HSE06 single point with band energies (22 atoms, 54 k-points, bands at 4 k-points): 40 s on 16 vCPUs (AMD EPYC).", "r²SCAN single point, 2 runs (22 atoms): 10 s (24 k-points) and 20 s (96 k-points) on 4 vCPUs (AMD EPYC).", "r²SCAN single point with band energies (22 atoms, 24 k-points, bands at 59 k-points): 11 s on 16 vCPUs (AMD EPYC).", "r²SCAN single point with band energies (22 atoms, 24 k-points, bands at 20 k-points): 17 s on 4 vCPUs (AMD EPYC).", "r²SCAN+SOC single point with band energies (22 atoms, 24 k-points, with a search for the band edges over many further k-points): 19 s on 16 vCPUs (AMD EPYC).", "Together these used 22 vCPU-minutes.", "Of these, the runs added for a hybrid functional (methods run: HSE06) used 11 vCPU-minutes.", "Of these, the runs added for a study of the band edges with spin–orbit coupling (methods run: r²SCAN, r²SCAN+SOC) used 11 vCPU-minutes.", "A calculation may also rest on runs that weren't added for it."]}}